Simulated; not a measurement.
{"series": "Loss of OH from Ta(OH)3Z (Z doubly bound) as a radical, in the gas", "what_changes": "the ligand Z, which stays", "about": "These values are gathered from the members' own records, and the series may have further members that aren't given here. A pair of members is compared in the methods that have both. The methods disagree on it if two put it in opposite orders, each by more than any stated margin, and it's otherwise too close to tell if one is within that margin. Signs are counted likewise. A percentage is null where the mean size is within the margin. Agreement between methods doesn't show that they're right.", "quantities": [{"quantity": "the reaction's enthalpy at 298 K, in kJ/mol", "methods_and_checks": ["Single points, in Gaussian bases, on PBE0-D3(BJ) structures, with shared vibrational and spin–orbit terms. CCSD(T) is in a triple-zeta basis, with MP2's correction to quadruple zeta. A member may never have been made. The check that follows covers only the members that are marked as within it. On 30 measured transition metals' bond enthalpies (nearly all to F, Cl or methyl, and none of them to Zr or Hf), ωB97M-V is off by a mean of 18 kJ/mol (4.8%), and passes the marks that were set beforehand."], "members": [{"member": "TaO(OH)3 (Z = O)", "ωB97M-V": 527.0, "PBE0-D3(BJ)": 517.3, "r²SCAN-D4": 523.0, "ωB97M(2)": 528.9, "CCSD(T)": 529.6}, {"member": "Ta(NEt)(OH)3 (Z = NEt, ethylimido)", "ωB97M-V": 518.9, "PBE0-D3(BJ)": 510.1, "r²SCAN-D4": 515.1, "ωB97M(2)": 522.3, "CCSD(T)": 521.7}, {"member": "Ta(NtBu)(OH)3 (Z = NtBu, tert-butylimido)", "ωB97M-V": 519.8, "PBE0-D3(BJ)": 511.3, "r²SCAN-D4": 516.3, "ωB97M(2)": 523.1, "CCSD(T)": 522.6}], "agreement": {"margin": 4.0, "all methods": {"on_each_member's_sign": {"agree": 3, "disagree": 0}, "on_each_pair's_order": {"agree": 2, "disagree": 0, "too_close_to_tell": 1}}, "PBE0-D3(BJ) against ωB97M-V": {"on_each_member's_sign": {"agree": 3, "disagree": 0}, "on_each_pair's_order": {"agree": 2, "disagree": 0, "too_close_to_tell": 1}, "mean_difference": -9.0, "mean_absolute_difference_as_percent_of_the_mean_size": 1.7, "mean_absolute_difference_in_changes_between_members_as_percent_of_their_mean_size": 14.8}, "r²SCAN-D4 against ωB97M-V": {"on_each_member's_sign": {"agree": 3, "disagree": 0}, "on_each_pair's_order": {"agree": 2, "disagree": 0, "too_close_to_tell": 1}, "mean_difference": -3.77, "mean_absolute_difference_as_percent_of_the_mean_size": 0.7, "mean_absolute_difference_in_changes_between_members_as_percent_of_their_mean_size": 6.2}, "ωB97M(2) against ωB97M-V": {"on_each_member's_sign": {"agree": 3, "disagree": 0}, "on_each_pair's_order": {"agree": 2, "disagree": 0, "too_close_to_tell": 1}, "mean_difference": 2.87, "mean_absolute_difference_as_percent_of_the_mean_size": 0.5, "mean_absolute_difference_in_changes_between_members_as_percent_of_their_mean_size": 18.5}, "CCSD(T) against ωB97M-V": {"on_each_member's_sign": {"agree": 3, "disagree": 0}, "on_each_pair's_order": {"agree": 2, "disagree": 0, "too_close_to_tell": 1}, "mean_difference": 2.73, "mean_absolute_difference_as_percent_of_the_mean_size": 0.5, "mean_absolute_difference_in_changes_between_members_as_percent_of_their_mean_size": 2.5}}}, {"quantity": "the length of the bond that breaks, in Å", "methods_and_checks": ["Relaxed in PBE0-D3(BJ), in the DFT code. On 33 measured gas-phase bond lengths, PBE0-D3(BJ) is off by a mean of 0.009 Å (0.5%), and passes the marks that were set beforehand."], "members": [{"member": "TaO(OH)3 (Z = O)", "PBE0-D3(BJ)": 1.901}, {"member": "Ta(NEt)(OH)3 (Z = NEt, ethylimido)", "PBE0-D3(BJ)": 1.91}, {"member": "Ta(NtBu)(OH)3 (Z = NtBu, tert-butylimido)", "PBE0-D3(BJ)": 1.909}]}]}